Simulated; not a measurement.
{"formula": "Na2TiO3", "space_group": "C2/c", "property": "Bader charges", "method": {"name": "r²SCAN, with Bader's analysis of the density", "program": "our DFT code", "known_error": "In our tests on over 100 crystals, our DFT code's and VASP's mean charges of an element differed by 0.01 e in the median, and by about 0.3 e at most, in perchlorates, where our DFT code's match a calculation with all the electrons."}, "notes": ["A Bader charge is not an oxidation state: in a salt it's usually smaller, and in an alloy it also counts how the atoms share the space.", "Our own script averages the atoms' charges, and gives any maximum of the density on a bond between two like atoms of a non-metal or metalloid to those atoms.", "The remaining notes are on the crystal's structure and ground state.", "In a wide-gap oxide of Ti, V, Nb, Ta, Mo or W, the gap in r²SCAN is typically 0 to 15% below the measured edge of absorption, by our tests."], "structure": {"cell": {"a": 9.891, "b": 6.445, "c": 5.531, "beta": 115.64}, "sites": [["Na", "8f", 0.1651, 0.0828, 0.0637], ["Ti", "4e", 0, 0.4161, 0.25], ["O", "4e", 0, 0.1415, 0.25], ["O", "8f", 0.1364, 0.4483, 0.065]], "relaxed_in": "r²SCAN", "starting_structure": "a calculated one from the Materials Cloud three-dimensional crystals database, as copied in the data set Massive Atomic Diversity"}, "values": {"mean_charges_e": {"Na": 0.87, "Ti": 2.24, "O": -1.33}, "mean_basin_volumes_Å3": {"Na": 8.5, "Ti": 7.8, "O": 18.2}}, "ground_state": {"method": "r²SCAN", "program": "our DFT code", "energy_above_hull_meV_per_atom": 0, "magnetic_order": "none"}, "run_times": {"this_property": ["Our DFT code, r²SCAN single point with Bader charges (12 atoms, 252 k-points): 15 s on 4 vCPUs (AMD EPYC)."]}}